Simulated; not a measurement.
{"formula": "NaAsBr4", "space_group": "C2/c", "property": "spin–orbit splittings at the band edges", "method": {"name": "r²SCAN with spin–orbit coupling", "program": "dft", "known_error": "In our tests on 11 semiconductors with no atom heavier than tellurium, r²SCAN's split-off energies were typically 5% under the measured ones (in Carrier and Wei, arXiv:cond-mat/0403409), while its gaps are usually too narrow, and its spin splittings have had only one test against measurement (Sakano et al., arXiv:1205.3005)."}, "notes": ["The bands, and so the gap, were made self-consistent with spin–orbit coupling, with no atom moved.", "The crystal has an inversion, which with time reversal keeps every level twofold, so no band's spins are split.", "Coordinates of k are in the reciprocal axes of the conventional cell.", "The remaining notes are on the crystal's structure and ground state.", "The gap of a halide in r²SCAN+rVV10 is typically 25 to 35% too narrow, by our tests."], "values": {"r²SCAN_gap_without_the_coupling_eV": 2.97, "r²SCAN_gap_with_the_coupling_eV": 2.91, "valence_top_at": "zone-boundary point k = (0, 1, 0)", "conduction_bottom_at": "near k = (0.2, 0.99, 0.14)", "valence_spin_splitting_meV": 0, "valence_spin_splitting_coefficient_α_eV_Å": 0, "conduction_spin_splitting_meV": 0, "conduction_spin_splitting_coefficient_α_eV_Å": 0}, "structure": {"cell": {"a": 8.19, "b": 15.457, "c": 6.804, "beta": 124.68}, "sites": [["Na", "4e", 0, 0.0786, 0.25], ["As", "4e", 0, 0.5844, 0.25], ["Br", "8f", 0.2017, 0.309, 0.7223], ["Br", "8f", 0.2461, 0.4385, 0.2247]], "relaxed_in": "r²SCAN+rVV10", "starting_structure": "a calculated one from the Alexandria database"}, "ground_state": {"method": "r²SCAN+rVV10", "program": "dft", "energy_above_hull_meV_per_atom": 37, "magnetic_order": "none"}, "notes_on_the_results": {"notes": ["Without the coupling, neither edge is a threefold level that lies clear of the other bands, so no split-off energy is given."]}, "run_times": {"this_property": ["r²SCAN single point, 2 runs (12 atoms): 13 s (36 k-points) and 24 s (120 k-points) on 4 vCPUs (Intel Xeon).", "r²SCAN single point with band energies (12 atoms, 36 k-points, bands at 91 k-points): 8 s on 16 vCPUs (Intel Xeon).", "r²SCAN single point with band energies (12 atoms, 36 k-points, bands at 35 k-points): 24 s on 4 vCPUs (Intel Xeon).", "r²SCAN+SOC single point with band energies (12 atoms, 36 k-points, with a search for the band edges over many further k-points): 6 s on 16 vCPUs (AMD EPYC).", "Together these used 7.8 vCPU-minutes."]}}